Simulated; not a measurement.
{"formula": "CsInSn2F8", "space_group": "P-1", "property": "band gap", "method": {"name": "HSE06, without phonons or spin–orbit coupling, but for the values that name the coupling", "program": "dft"}, "notes": ["HSE06's band edges were sought on its k-mesh, at points where the ground state's bands lie at or near their edges, and where its own levels pointed to a narrower gap. So a place that symmetry doesn't fix is usually taken from those bands, and is only rough.", "The change that spin–orbit coupling makes to the gap is from HSE06 made self-consistent with it.", "Coordinates of k are in the reciprocal axes of the conventional cell."], "structure": {"cell": {"a": 4.983, "b": 5.34, "c": 8.565, "alpha": 82.55, "beta": 87.74, "gamma": 88.52}, "sites": [["Cs", "1a", 0, 0, 0], ["In", "1b", 0, 0, 0.5], ["Sn", "2i", 0.4794, 0.4807, 0.7302], ["F", "2i", 0.1923, 0.8027, 0.334], ["F", "2i", 0.2547, 0.8606, 0.6799], ["F", "2i", 0.2689, 0.305, 0.4411], ["F", "2i", 0.2715, 0.4127, 0.1109]], "relaxed_in": "r²SCAN", "starting_structure": "a calculated one from the Alexandria database"}, "values": {"band_gap_eV": 4.42, "gap_type": "indirect", "valence_top_at": "near k = (0.21, −0.37, 0.04)", "conduction_bottom_at": "zone-boundary point k = (0, 0.5, 0)", "least_direct_gap_eV": 4.46, "least_direct_gap_at": "zone-boundary point k = (0, 0.5, 0)", "band_gap_with_spin_orbit_eV": 4.41, "least_direct_gap_with_spin_orbit_eV": 4.45}, "ground_state": {"method": "r²SCAN", "program": "dft", "energy_above_hull_meV_per_atom": 41, "band_gap_eV": 3.7, "band_gap_with_spin_orbit_eV": 3.69, "magnetic_order": "none"}, "notes_on_the_results": {"on_the_method": {"known_error": "In our tests on ten ionic halides to which it gave 4 to 6 eV, HSE06 was 1.1 to 2.6 eV narrower than the measured band gap."}}, "run_times": {"this_property": ["HSE06 single point with band energies, 2 runs (12 atoms): 26 s (18 k-points, bands at 2 k-points) and 29 s (24 k-points, bands at 6 k-points) on 16 vCPUs (Intel Xeon).", "HSE06+SOC single point with band energies (12 atoms, 18 k-points, bands at 2 k-points): 94 s on 16 vCPUs (Intel Xeon).", "Together these used 40 vCPU-minutes."]}}